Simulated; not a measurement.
{"material": "amorphous Ge₂₁Se₄₂S₃₇", "family": "infrared chalcogenide glasses", "design": {"base": "Se", "second": "Ge", "second_percent": 21, "third": "S", "third_percent": 37, "fourth": null, "fourth_percent": 0}, "nominal_atomic_percent": {"Ge": 21.0, "S": 37.0, "Se": 42.0}, "method": "One cell of this glass, which learned potentials quenched from the melt and DFT then relaxed. One cell's values scatter about the glass's. The melts were cooled under a load, which was chosen to bring six trial glasses near their measured densities. So fast a quench leaves more disorder than a real glass has, and the composition may really crystallise or unmix. VASP then calculated the cells in r²SCAN+rVV10 at one k-point, without spin. A cell counts as relaxed if no force is over 0.15 eV/Å. A learned potential proposes how the ions follow a strain or a field, and directions in which it slides are pinned. That can leave one cell's modulus a fifth too high. The moduli are Voigt's averages, an upper bound. Neighbours are counted within 0.4 Å of the sum of their covalent radii but not across four-membered rings, and their means are over the atoms. The mean bond length averages each kind of bond's median. The formation energy is from the elements' crystals and molecules, whose runs had their own cutoff and k-meshes, with no correction. The electrons' responses are plain r²SCAN's. The spectrum is of independent electrons on a finer mesh, with the empty bands raised by HSE06's shift. Tauc's line is fitted where α is 100,000 to 400,000 per cm. The index is at 1550 nm, from that spectrum alone. The index leaves out the defects' absorption, below the Tauc gap or under 0.25 eV in r²SCAN. A nearly gapless cell's index can be a fifth from the others'.", "check_against_measurements": {"summary": "Against measurements on chalcogenide films and glasses, this method's mean error, and its root-mean-square error in a change, were: density 3% low and 4% (32 cases, and 1 with no value); Young's modulus 14% low and 20% (32 cases); index 7% high and 11% (18 cases); dielectric constant κ 4% high and 24% (8 cases, and 2 with no value); Tauc gap 22% low and 29% (27 cases). Over amorphous materials of all sorts, they were 1% high and 2% for 50 bond lengths, and 1% high and 13% for 53 coordination numbers. Between like materials the Tauc gap did no better than predicting no change. There were too few cases to judge dielectric constant κ. No formation energy or thermal conductivity was compared.", "properties": {"density": {"bar": "met", "least_change_taken_as_resolved": "10%"}, "Young's modulus": {"bar": "missed, with an error in a change of 20%, against a bar of 13% and 44% for predicting no change", "least_change_taken_as_resolved": "22%"}, "refractive index": {"bar": "missed, with an error in a change of 11%, against a bar of 3.5% and 22% for predicting no change", "least_change_taken_as_resolved": "13%"}, "mean bond length": {"bar": "missed, with an error in a change of 2.7% among films, against a bar of 2% and 22% for predicting no change", "least_change_taken_as_resolved": "4%"}, "mean coordination number": {"bar": "missed, with an error in a change of 13% (15% among films), against a bar of 10% and 69% for predicting no change", "least_change_taken_as_resolved": "17%"}}, "failed": {"Tauc gap, between like materials": "an error in a change of 29%, against a bar of 9% and 24% for predicting no change"}}, "atoms_in_the_cell": {"Ge": 21, "S": 37, "Se": 42}, "density_g_per_cm3": 3.445, "youngs_modulus_gpa": 14.062, "mean_coordination": 2.42, "mean_bond_length_angstrom": 2.286, "formation_energy_ev_per_atom": -0.131, "static_dielectric_constant": 6.47, "refractive_index": 2.261, "tauc_gap_ev": 1.842, "bulk_modulus_gpa": 11.018, "shear_modulus_gpa": 5.462, "electronic_dielectric_constant": 5.211, "hse06_gap_between_levels_at_gamma_ev": 2.145, "failures": [], "structure_from_the_learned_potential": {"cubic_cell_side_angstrom": 14.27, "positions_angstrom": {"Ge": [[12.139, 10.377, 3.495], [8.923, 9.933, 11.057], [3.303, 13.702, 7.702], [5.832, 11.983, 1.369], [6.449, 6.656, 6.845], [8.539, 6.643, 9.78], [0.768, 10.863, 11.685], [12.234, 5.544, 5.539], [10.378, 2.967, 4.651], [13.819, 7.579, 4.215], [2.147, 13.438, 4.962], [13.044, 12.95, 5.776], [8.379, 11.84, 8.164], [2.255, 3.54, 13.813], [8.569, 1.293, 3.036], [4.056, 5.16, 7.09], [9.774, 11.576, 5.669], [2.561, 8.146, 5.977], [12.211, 10.919, 11.906], [3.719, 2.375, 9.407], [6.203, 14.252, 9.534]], "S": [[4.234, 9.077, 2.062], [13.476, 10.021, 10.308], [2.275, 4.504, 11.8], [10.55, 2.231, 2.553], [12.389, 11.952, 1.938], [7.621, 11.97, 6.069], [4.418, 12.061, 13.881], [2.838, 6.014, 5.448], [8.515, 1.871, 5.208], [12.292, 2.383, 5.697], [5.739, 1.933, 8.578], [6.053, 4.496, 6.336], [6.68, 6.995, 11.096], [11.828, 13.915, 8.992], [13.784, 5.37, 3.931], [7.635, 7.495, 12.824], [7.78, 9.539, 12.967], [13.734, 12.443, 12.576], [2.531, 8.323, 11.594], [8.618, 13.345, 2.705], [1.451, 8.693, 4.115], [10.153, 5.167, 4.851], [3.606, 5.719, 1.853], [12.578, 7.657, 6.097], [5.109, 12.634, 8.438], [2.117, 12.042, 6.741], [3.929, 9.703, 11.128], [13.333, 10.776, 5.346], [4.832, 6.798, 8.406], [12.762, 8.481, 2.491], [10.401, 11.001, 7.739], [3.529, 0.678, 5.856], [4.147, 4.173, 0.694], [5.079, 13.126, 3.134], [1.515, 8.628, 7.927], [0.113, 14.139, 4.407], [5.765, 0.23, 11.728]], "Se": [[9.884, 9.918, 4.033], [9.7, 6.768, 1.359], [7.628, 5.705, 1.073], [7.156, 10.366, 9.534], [4.282, 3.693, 11.3], [10.882, 13.634, 5.212], [10.55, 0.997, 12.888], [5.999, 12.36, 12.374], [0.298, 0.773, 0.589], [6.364, 9.712, 1.926], [6.001, 7.987, 4.929], [8.559, 7.345, 7.529], [1.145, 6.558, 8.75], [13.688, 13.17, 8.079], [3.83, 7.585, 0.536], [12.598, 1.599, 11.954], [0.327, 4.303, 0.645], [2.877, 12.831, 2.813], [2.361, 1.134, 13.754], [10.174, 11.919, 11.269], [2.487, 3.607, 7.852], [11.582, 5.229, 12.548], [12.127, 1.725, 9.648], [6.702, 2.247, 1.966], [8.004, 3.148, 11.199], [2.733, 11.542, 10.538], [9.236, 4.354, 9.628], [9.254, 2.957, 13.171], [13.252, 6.437, 9.55], [0.369, 2.487, 2.16], [2.266, 0.501, 9.562], [1.463, 9.277, 13.319], [8.503, 14.022, 9.124], [11.805, 9.384, 13.652], [7.78, 13.116, 0.622], [7.08, 4.351, 2.926], [13.39, 6.734, 11.941], [12.604, 3.955, 7.236], [4.529, 9.53, 5.869], [10.272, 8.059, 10.574], [11.494, 5.409, 0.588], [10.82, 11.117, 0.635]]}}, "structure_relaxed_by_dft": {"cubic_cell_side_angstrom": 14.269, "positions_angstrom": {"Ge": [[12.176, 10.418, 3.496], [8.918, 9.948, 11.117], [3.299, 13.691, 7.691], [5.821, 12.0, 1.351], [6.458, 6.652, 6.867], [8.498, 6.646, 9.836], [0.774, 10.842, 11.654], [12.231, 5.542, 5.57], [10.366, 2.968, 4.659], [13.802, 7.586, 4.214], [2.145, 13.414, 4.936], [13.054, 12.959, 5.76], [8.403, 11.839, 8.175], [2.303, 3.583, 13.811], [8.573, 1.272, 3.02], [4.056, 5.137, 7.102], [9.797, 11.555, 5.668], [2.537, 8.145, 6.018], [12.218, 10.934, 11.91], [3.748, 2.357, 9.428], [6.204, 14.229, 9.53]], "S": [[4.21, 9.102, 2.086], [13.455, 10.033, 10.277], [2.276, 4.537, 11.77], [10.558, 2.24, 2.556], [12.397, 12.017, 1.946], [7.636, 11.955, 6.074], [4.363, 12.05, 13.889], [2.818, 6.015, 5.47], [8.496, 1.854, 5.2], [12.321, 2.396, 5.649], [5.779, 1.934, 8.595], [6.061, 4.483, 6.339], [6.619, 6.978, 11.095], [11.773, 13.912, 8.917], [13.726, 5.374, 3.904], [7.576, 7.501, 12.824], [7.662, 9.548, 12.958], [13.775, 12.439, 12.577], [2.539, 8.262, 11.534], [8.641, 13.317, 2.678], [1.443, 8.702, 4.14], [10.129, 5.164, 4.888], [3.72, 5.684, 1.851], [12.567, 7.674, 6.103], [5.121, 12.612, 8.407], [2.085, 12.037, 6.752], [3.932, 9.644, 11.102], [13.326, 10.773, 5.393], [4.819, 6.785, 8.42], [12.809, 8.534, 2.465], [10.424, 10.982, 7.75], [3.503, 0.676, 5.85], [4.271, 4.233, 0.573], [5.106, 13.134, 3.154], [1.515, 8.58, 7.985], [0.11, 14.075, 4.312], [5.762, 0.175, 11.727]], "Se": [[9.914, 9.917, 4.015], [9.76, 6.771, 1.317], [7.681, 5.714, 1.066], [7.158, 10.4, 9.576], [4.286, 3.723, 11.284], [10.876, 13.643, 5.243], [10.6, 1.007, 12.926], [5.925, 12.278, 12.353], [0.289, 0.838, 0.53], [6.358, 9.745, 1.928], [5.956, 7.984, 4.954], [8.552, 7.383, 7.584], [1.018, 6.475, 8.679], [13.676, 13.189, 8.061], [3.733, 7.597, 0.604], [12.604, 1.576, 11.876], [0.388, 4.341, 0.682], [2.915, 12.837, 2.795], [2.392, 1.177, 13.75], [10.181, 11.947, 11.281], [2.498, 3.561, 7.851], [11.668, 5.164, 12.533], [11.983, 1.72, 9.603], [6.723, 2.24, 1.916], [8.01, 3.184, 11.317], [2.748, 11.495, 10.517], [9.177, 4.354, 9.656], [9.359, 2.996, 13.227], [13.151, 6.518, 9.542], [0.383, 2.484, 2.159], [2.307, 0.466, 9.596], [1.437, 9.197, 13.248], [8.51, 14.034, 9.11], [11.792, 9.426, 13.682], [7.787, 13.113, 0.607], [7.094, 4.338, 2.884], [13.386, 6.788, 11.941], [12.639, 3.922, 7.236], [4.522, 9.521, 5.944], [10.233, 8.036, 10.694], [11.551, 5.402, 0.57], [10.819, 11.2, 0.648]]}}, "run_times": ["melt and quench on a learned NEP in LAMMPS, and an anneal on PET-MAD-S 1.6, 6 runs (100 atoms): 979 to 1,046 s each on 4 vCPUs (AMD EPYC).", "r²SCAN+rVV10 relaxation in VASP, 6 runs (100 atoms): 291 to 3,362 s each on 16 vCPUs (AMD EPYC, Intel Xeon).", "r²SCAN response to a field in VASP, 4 runs (100 atoms): 950 to 3,605 s each on 16 vCPUs (AMD EPYC, Intel Xeon).", "r²SCAN+rVV10 force constants in VASP, 4 runs (100 atoms): 638 to 1,057 s each on 16 vCPUs (AMD EPYC).", "r²SCAN+rVV10 elastic constants in VASP, 6 runs (100 atoms): 756 to 1,438 s each on 16 vCPUs (AMD EPYC, Intel Xeon).", "HSE06 levels in VASP, 4 runs (100 atoms): 134 to 178 s each on 16 vCPUs (Intel Xeon).", "r²SCAN optical spectrum in VASP, 4 runs (100 atoms): 353 to 997 s each on 16 vCPUs (AMD EPYC, Intel Xeon)."]}